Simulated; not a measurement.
{"formula": "Ga4SiO8", "space_group": "C2/m", "property": "point defect", "of": {"defect": "P on Si's site"}, "method": {"name": "HSE06 supercell at one k-point, with the atoms held where r²SCAN left them after a search in PBEsol, and corrected for its size", "program": "VASP 6.6.1, with our DFT code for the band gap and the permittivities, and pydefect 0.10.1 for the correction"}, "notes": ["Charges from +1 to −1 were calculated, in a supercell of 78 atoms whose images lie 9.6 Å apart. There, at one mean-value k-point, away from Γ, VASP relaxed eleven defect structures with PBEsol, and then, with r²SCAN, the best at each charge that the defect held. A relaxation stops, often at its first step in the second functional, once it is predicted to gain under 4 meV more in the first or 8 meV in the second, and that gain is counted. One that runs out of steps may have up to 50 meV left. The size correction (after Kumagai and Oba) uses a static permittivity of 8.8 to 12.5 by axis.", "Only the nearest neighbours are listed, so longer bonds may be left out.", "The remaining notes are on the crystal's structure and ground state.", "The gap in r²SCAN is typically 20 to 30% too narrow, by our tests."], "caution": "Some of these results are doubtful; see the notes after them.", "structure": {"cell": {"a": 12.291, "b": 2.942, "c": 9.311, "beta": 126.2}, "sites": [["Ga", "4i", 0.2435, 0, 0.6434], ["Ga", "4i", 0.461, 0, 0.2774], ["Si", "2a", 0, 0, 0], ["O", "4i", 0.1156, 0, 0.7031], ["O", "4i", 0.1523, 0, 0.2066], ["O", "4i", 0.3544, 0, 0.5367], ["O", "4i", 0.4447, 0, 0.0681]], "relaxed_in": "r²SCAN", "starting_structure": "a calculated one from the Alexandria database"}, "values": {"host_band_gap_eV": 4.59, "stable_charges": null, "transition_levels": [{"charges": "+1/-1", "above_valence_band_eV": null, "below_conduction_band_eV": null}]}, "ground_state": {"method": "r²SCAN", "program": "our DFT code", "energy_above_hull_meV_per_atom": 65, "magnetic_order": "none"}, "notes_on_the_results": {"notes": ["VASP then ran HSE06 on three of the defect's structures and on the perfect cell, with the atoms held. Those are the states that were stable in r²SCAN or might become so, and the hybrid hasn't tested any other charge. The valence-band top is the perfect cell's highest level, moved by r²SCAN's step from its k-point to the true top, and the gap of 4.6 eV is HSE06's by our DFT code.", "As the Fermi level rises through the gap, the defect's charge seems to go from +1 to −1. (+1/−1) isn't settled: at a charge of 0, the study in r²SCAN, with self-interaction taken out, traps its electron, and the hybrid binds it less than that study does, and by under 0.6 eV if at all, on a structure from that study. Whatever that state's energy, the charges +1 and −1 cross 4.14 eV above the valence-band top and 0.46 eV below the conduction-band bottom, so the donor level is at least that deep. The charge of −1 may not be stable at all, since the state at a charge of 0 may lie lower.", "Counting from the valence-band top, the study from r²SCAN's energies, in the same gap, has (+1/0) at 3.58 eV; (0/−1) unsettled at 4.53 eV. That study's energy at a charge of 0 isn't plain r²SCAN's, whose self-interaction tends to spread a carrier. The trapped electron's energy is taken from its orbital, as calculated in the same structure without that carrier. Not all of that study's levels are settled.", "At a charge of +1, it has 6 O at 1.67 to 1.79 Å, where Si had 6 O at 1.72 to 1.88 Å. At a charge of −1, it has 4 O at 1.63 to 1.80 Å, where Si had 6 O at 1.72 to 1.88 Å (of which 2 O are now 3.04 to 3.07 Å away), and lies 0.9 Å off the site.", "With self-interaction taken out, the study in r²SCAN traps an electron 1.01 eV from the conduction-band bottom, at a charge of 0. Methods can differ by half an eV or more on such a carrier, even on one structure.", "These further numbers aren't settled. A state at a charge of 0 isn't counted, since a carrier is bound less than in r²SCAN with its self-interaction taken out. If it is counted, then by HSE06's own states, at +1, 0 and −1, the metastable (+1/0) lies 0.44 eV below the conduction-band bottom.", "HSE06 often makes so wide a gap too narrow, by a few tenths of an eV or, in the widest, by over 2 eV, so levels may lie further from one edge or both than is given, and one just inside the true gap may be missed."], "on_the_method": {"known_error": "Twenty donors' levels were 0.13 eV from measured ones on average, but the eight deeper than 0.1 eV were 0.3 off and the worst 1.2."}}, "run_times": {"this_property": ["Our DFT code, r²SCAN single point (13 atoms, 81 k-points): 6 s on 4 vCPUs (AMD EPYC).", "Our DFT code, HSE06 single point with band energies (13 atoms, 48 k-points, bands at 1 k-point): 34 s on 16 vCPUs (AMD EPYC).", "Our DFT code, r²SCAN single point with band energies (13 atoms, 144 k-points, bands at 4 k-points): 9 s on 4 vCPUs (AMD EPYC).", "Our DFT code, r²SCAN DFPT Γ-point phonons, permittivity and Born charges with their ground state (13 atoms, 81 k-points, further k-points of its own for the field's response): 24 s on 16 vCPUs (AMD EPYC).", "pydefect, finite-size charge corrections, 15 runs: 2 to 3 s each on 4 vCPUs (AMD EPYC), summing to 38 s.", "Its runs, timed or not, include those on the perfect crystal, and the semilocal search for the defect's structures."]}}